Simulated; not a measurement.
{"formula": "Bi2Ga4O9", "space_group": "Pbam", "property": "relaxed structure and ground state", "method": {"name": "B3LYP", "program": "dft", "in_general": "The crystal is relaxed with density functional theory in a plane-wave PAW code, using B3LYP, a hybrid functional that was fitted to molecules, with a fifth of exact exchange, with spin. DFT starts from a learned potential's guess (PET-MAD or PET-OMat) where that lies near the starting structure, and from the starting structure too where the guess goes far. A few collinear magnetic orders are tried wherever a moment survives, and the relaxation keeps the starting symmetry unless such an order lowers it. All this is at 0 K, for perfectly ordered crystals, without zero-point energy, spin–orbit coupling, a Hubbard U or long-range dispersion forces. Here r²SCAN relaxes each crystal first and searches its magnetic orders. B3LYP then relaxes it again on a coarser k-mesh, and its energy is corrected to the usual mesh by the change that r²SCAN shows between the two. In HSE06, where we tested it, that leaves an error of about 2 meV per atom in an insulator, and up to 20 in a metal. Where both functionals give a crystal no moments and a gap of over 0.15 eV, and r²SCAN shows that the coarser mesh displaces its structure, that is corrected in the same way.", "caveats": ["Spin–orbit coupling, which is left out, may narrow this gap. In our tests on 266 insulators with bismuth, pooled over methods from PBE and r²SCAN to hybrids and G₀W₀, it took 0.45 eV off the gap in the median, and up to 1.7."]}, "structure": {"cell": {"a": 8.079, "b": 8.432, "c": 5.973}, "sites": [["Bi", "4g", 0.1823, 0.3238, 0], ["Ga", "4e", 0, 0, 0.2596], ["Ga", "4h", 0.149, 0.6602, 0.5], ["O", "2d", 0, 0.5, 0.5], ["O", "4g", 0.1458, 0.066, 0], ["O", "4h", 0.1344, 0.0876, 0.5], ["O", "8i", 0.1279, 0.7904, 0.2457]], "relaxed_in": "B3LYP", "starting_structure": "a measured one from the Crystallography Open Database", "before_relaxation": {"space_group": "Pbam", "cell": {"a": 7.93, "b": 8.305, "c": 5.898}, "sites": [["Bi", "4g", 0.1744, 0.3284, 0], ["Ga", "4e", 0, 0, 0.2588], ["Ga", "4h", 0.1482, 0.6622, 0.5], ["O", "2d", 0, 0.5, 0.5], ["O", "4g", 0.1471, 0.0722, 0], ["O", "4h", 0.1341, 0.0935, 0.5], ["O", "8i", 0.1305, 0.7922, 0.2432]]}}, "values": {"volume_Å3_per_atom": 13.56, "density_g_per_cm3": 6.86, "formation_energy_eV_per_atom": -1.754, "band_gap_eV": 4.69, "least_direct_gap_eV": 4.76, "magnetic_order": "none"}, "measured": ["Measured at 300 K: a = 7.930 Å, b = 8.305 Å and c = 5.898 Å (Liu et al., Inorganic Chemistry, 2015; COD 4342602). The relaxed volume is 4.8% larger. In the measured cell, the relaxed fractional coordinates put every atom within 0.08 Å of its measured place."], "notes_on_the_results": {"notes": ["Relaxed Bi₂Ga₄O₉: space group Pbam, 30 atoms in the primitive cell, 13.56 Å³ per atom, 6.86 g/cm³", "Neighbours: Bi has 4 O (2 at 2.14, 1 at 2.19 and 1 at 2.47 Å) [BiO₄, all to one side, with angles of 73, 87, 88 and 154°]. Ga1 has 6 O (2 at 1.95, 2 at 2.03 and 2 at 2.05 Å) [GaO₆ octahedron, angles 80 to 98°]. Ga2 has 4 O (1 at 1.81, 1 at 1.85 and 2 at 1.88 Å) [GaO₄ tetrahedron, angles 106 to 112°]. O1 has 2 Ga at 1.81 Å (180° apart). O2 has 2 Ga at 2.03 Å and 2 Bi at 2.19 and 2.47 Å. O3 has 3 Ga (1 at 1.85 and 2 at 1.95 Å). O4 has 2 Ga at 1.88 and 2.05 Å and 1 Bi at 2.14 Å. The shortest Ga–Ga distance is 2.87 Å and Bi–Ga 3.35 Å.", "Formation energy: −1.754 eV per atom, from rhombohedral Bi (space group R-3m), α-Ga (space group Cmce) and O₂ molecules.", "Magnetism: no moments.", "r²SCAN had relaxed the crystal to 13.03 Å³ per atom.", "Band gap (B3LYP): 4.69 eV, indirect, from a point near k = (0, 0.22, 0) to the zone-boundary point k = (0, 0, 0.5). The least direct gap is 4.76 eV, at the zone-boundary point k = (0, 0, 0.5). Spin–orbit coupling, which is left out, may narrow this gap. In our tests on 266 insulators with bismuth, pooled over methods from PBE and r²SCAN to hybrids and G₀W₀, it took 0.45 eV off the gap in the median, and up to 1.7. On this structure r²SCAN's gap is 3.47 eV, and its least direct gap is 3.53 eV. Here k is in the reciprocal axes of the conventional cell."]}, "run_times": {"this_calculation": ["r²SCAN single point, 3 runs (30 atoms): from 7 s (12 k-points) to 23 s (24 k-points, spin-polarised) on 4 vCPUs, summing to 49 s.", "r²SCAN single point (30 atoms, 120 k-points): 26 s on 16 vCPUs (Intel Xeon).", "r²SCAN relaxation (30 atoms, 24 k-points, 5 steps): 17 s on 4 vCPUs (AMD EPYC 9R45).", "B3LYP relaxation (30 atoms, 12 k-points, 7 steps): 4.3 min on 16 vCPUs (Intel Xeon).", "r²SCAN single point with band energies, 2 runs (30 atoms, 24 k-points): 11 s (bands at 16 k-points) and 12 s (bands at 37 k-points) on 16 vCPUs (Intel Xeon).", "r²SCAN single point with band energies (30 atoms, 24 k-points, bands at 7 k-points): 14 s on 4 vCPUs (AMD EPYC).", "B3LYP single point with band energies (30 atoms, 16 k-points, bands at 1 k-point): 39 s on 16 vCPUs (Intel Xeon).", "Together these used 97 vCPU-minutes."]}}